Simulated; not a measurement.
{"material": "P4₂/mnm TiO₂(101) on P4₂/mnm IrO₂(101)", "what": "A dielectric film's permittivity, and the inverse capacitance of its ideal interface, calculated in r²SCAN+rVV10", "check_against_measurements": "The interface capacitance from this method failed its check against measurements, so it is only an ideal, abrupt interface's and shouldn't be taken for a real device's. On six measured capacitors it did worse than guessing, being about 60 m²/F too low for two of amorphous Al₂O₃, for which sapphire stood in, and from 7 too low to 9 too high for the others. The permittivities were far better than guessing, but also missed the bars that were set beforehand: the static one through a few crystals with soft modes, and the electronic one narrowly.", "cell": {"method": "Both lattices are from r²SCAN+rVV10 in VASP, and the electrode is strained to fit the film. This is the pair's smallest fit, whose faces needn't be those that would grow. The learned potential PET-MAD, with D3's dispersion, relaxed 32 placings and chose the endings and how the two lie. r²SCAN+rVV10 in our DFT code then relaxed the stack to 0.01 eV/Å, within any symmetry that it nearly had, and with the electrode's last 3 Å held where that potential left it. The DFT runs have no spin. It wasn't searched for unstable modes, and nothing tests whether the two would react.", "film": {"bulk_lattice_lengths_A": [4.587, 4.587, 2.957], "atoms": 54, "thickness_between_outer_atoms_A": 21.3, "plane_at_the_interface_before_relaxing": "2 O"}, "electrode": {"bulk_lattice_lengths_A": [4.47, 4.47, 3.159], "atoms": 24, "thickness_between_outer_atoms_A": 9.2, "plane_at_the_interface_before_relaxing": "2 O", "strain_in_the_plane": "+2.6% and −0.3%"}, "shortest_distance_across": "1.97 Å, from the electrode's O to the film's Ti"}, "definitions": "The permittivity is along the film's normal. For a film of thickness t, 1/C per area is t/(ε ε₀) plus this one interface's inverse capacitance, and a capacitor's other interface adds its own. t counts from where the film would begin if all its atoms had the density of its middle, and each Å by which that plane is moved into the film adds 11.29/ε m²/F. A negative value only means that the film acts thinner than t. The added oxide thickness is the same quantity in Å of SiO₂. The electrode's imperfect screening is included. A small part of that, the Fermi level's rise within its bands, was worked out from its levels outside the program. Here t counts from 0.51 Å above the electrode's highest atom. Our DFT code's own output counts t from the input's dielectric_boundary, midway between the two sides, and lacks that small part, so it prints another value.", "with_relaxed_ions": {"method": "r²SCAN+rVV10, on 6×5 k-points with 0.15 eV of Gaussian smearing. A charged sheet over the film draws in 3×10¹² electrons per cm², and the values come from a straight line through the potential's change in the film. The ions relax in its field, at 0 K, with the film free along its normal and in shear but clamped in its plane. Constant forces cancel those that the first relaxation left.", "program": "Our DFT code (PAW, 500 eV)", "known_error": "The permittivity was a median of 4% from measurements at room temperature, on 39 crystals, but four of the five measured above 30 came out 18 to 110% too high. The inverse capacitance failed its check, and in trials on about 40 stacks a thicker film, a tighter relaxation or an electrode's finer k-mesh moved it by up to 0.8 m²/F, but for one that then fell into another structure. Along one direction, this crystal's permittivity was 110% too high in a stack and 230% in the bulk.", "warnings": ["Some of these results are doubtful; see the notes after them."], "why_null": "The film is too thin or uneven for one permittivity, which varies by 22% in its middle.", "errors_from_the_lines_bend_and_any_leak_alone": {"permittivity": 70.0, "inverse_capacitance_m2_per_F": 0.09}, "static_permittivity": null, "inverse_interface_capacitance_m2_per_F": 0.8, "added_oxide_thickness_A": 0.3, "notes_on_the_results": {"warnings": ["The gate stack's results may be inaccurate because the permittivity varies by 22.2% near the middle of the film. Use a thicker film of one material.", "So high a permittivity rests on a soft mode, and is very sensitive to the lattice and the temperature."]}}, "with_frozen_ions": {"method": "r²SCAN+rVV10, on 6×5 k-points with 0.15 eV of Gaussian smearing. A charged sheet over the film draws in 3×10¹² electrons per cm², and the values come from a straight line through the potential's change in the film. The ions are frozen.", "program": "Our DFT code (PAW, 500 eV)", "known_error": "The permittivity was 5% too high on average, against 36 measured crystals. This inverse capacitance wasn't compared with measurements. A k-mesh twice as fine moved it by up to 0.3 m²/F on ten electrodes. VASP repeated it within 0.5 on five of the six stacks that had a value in both codes.", "errors_from_the_lines_bend_and_any_leak_alone": {"permittivity": 0.04, "inverse_capacitance_m2_per_F": 0.09}, "electronic_permittivity": 7.43, "inverse_interface_capacitance_m2_per_F": 0.7, "added_oxide_thickness_A": 0.2}, "bulk_crystal": {"method": "The dielectric response of the film's bulk crystal in r²SCAN+rVV10, along the film's normal, at 0 K and in a fixed cell", "program": "our DFT code", "known_error": "Against measurements, the electronic value was 5% too high on average (41 crystals). The static one was a median of 5% off (43), but up to 60% too high where a mode is soft, and over three times too high in rutile.", "warnings": ["Some of these results are doubtful; see the notes after them."], "pressure_at_this_lattice_GPa": -1.0, "static_permittivity": 476.0, "electronic_permittivity": 7.46, "notes_on_the_results": {"warnings": ["The static dielectric tensor may be off by 0.2% because a polar mode is soft. Rerun with .accuracy('high') and without any SCF tolerance, then compare the two tensors."]}}, "structure": {"about": "As relaxed above. The first 54 atoms are the film's.", "cell_in_the_plane_A": [[4.587, 0.0], [0.0, 5.458]], "symbols": "O O Ti Ti O O O O Ti Ti O O O O Ti Ti O O O O Ti Ti O O O O Ti Ti O O O O Ti Ti O O O O Ti Ti O O O O Ti Ti O O O O Ti Ti O O O O Ir Ir O O O O Ir Ir O O O O Ir Ir O O O O Ir Ir O O", "positions_A": "1.31 0.62 37.46; 0.98 3.35 37.46; 0.23 1.92 36.67; 2.07 4.65 36.67; 3.20 2.98 36.02; 3.68 0.25 36.02; 1.38 4.51 34.99; 0.92 1.78 34.99; 4.46 0.18 34.32; 2.42 2.91 34.32; 3.19 1.38 33.51; 3.69 4.11 33.51; 1.41 2.91 32.55; 0.89 0.18 32.55; 0.06 4.12 31.76; 2.23 1.39 31.76; 3.19 5.25 31.03; 3.69 2.52 31.03; 1.39 1.30 30.06; 0.90 4.03 30.06; -0.04 2.47 29.32; 2.33 5.20 29.32; 3.19 3.65 28.55; 3.69 0.92 28.55; 1.40 5.16 27.58; 0.90 2.43 27.58; 0.02 0.89 26.82; 2.27 3.62 26.82; 3.19 2.06 26.07; 3.69 4.78 26.07; 1.40 3.56 25.10; 0.90 0.83 25.10; -0.01 4.74 24.35; 2.30 2.01 24.35; 3.19 0.46 23.60; 3.69 3.18 23.60; 1.40 1.97 22.62; 0.90 4.69 22.62; 0.00 3.14 21.87; 2.29 0.41 21.87; 3.19 4.32 21.12; 3.69 1.59 21.12; 1.40 0.37 20.14; 0.90 3.10 20.14; 0.01 1.53 19.39; 2.29 4.26 19.39; 3.19 2.72 18.64; 3.69 -0.01 18.64; 1.40 4.22 17.67; 0.89 1.50 17.67; 4.58 -0.10 16.93; 2.30 2.63 16.93; 3.22 1.13 16.18; 3.67 3.86 16.18; 3.71 2.05 6.00; 3.17 4.78 6.00; 2.41 0.87 6.77; 4.47 3.60 6.77; 0.87 5.28 7.50; 1.42 2.55 7.50; 3.76 3.87 8.57; 3.12 1.14 8.57; 2.27 2.79 9.29; 0.02 0.06 9.29; 0.85 1.70 10.06; 1.44 4.43 10.06; 3.73 0.29 11.08; 3.15 3.02 11.08; 2.30 4.65 11.85; 4.59 1.92 11.85; 0.86 3.55 12.61; 1.43 0.82 12.61; 3.72 2.15 13.62; 3.16 4.88 13.62; 2.30 1.04 14.39; 0.00 3.76 14.39; 0.89 5.39 15.17; 1.40 2.66 15.17"}, "run_times": ["structure search with the learned potential PET-MAD and D3 (78 atoms): 137 s on 16 vCPUs (Intel Xeon).", "r²SCAN+rVV10 relaxation of the stack in our DFT code (78 atoms): 257 s on 16 vCPUs (AMD EPYC).", "r²SCAN+rVV10 gating of the stack with frozen ions in our DFT code (78 atoms): 237 s on 16 vCPUs (AMD EPYC).", "r²SCAN+rVV10 gating of the stack with relaxed ions in our DFT code (78 atoms): 1,665 s on 16 vCPUs (AMD EPYC).", "r²SCAN+rVV10 dielectric response of the bulk crystal in our DFT code (6 atoms): 30 s on 16 vCPUs (Intel Xeon)."]}